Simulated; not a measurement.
{"formula": "Ca2ZnOsO6", "space_group": "P2_1/c", "property": "magnetic ground state among collinear orders", "method": {"name": "r²SCAN", "program": "dft", "known_error": "On oxides and halides that come out as metals without a U in our tests, it told rightly whether a magnet has a net moment or is an antiferromagnet in 25 of 44, and gave moments to 32 of 38 that have no magnetic order. Its competing phases and elements may have used any of our builds. Put on one zero, their energies agreed within 0.13 meV per atom in nine of ten, but about one magnetic run in fifty ended in another state."}, "notes": ["The moments are spins alone, and a site's is that within a sphere whose radius is about 0.4 of its atom's shortest bond. That holds only a third to three quarters of a 4d or 5d ion's spin.", "A label such as O1 counts that element's sites, in the structure's order.", "The values with spin–orbit coupling rest on a further run, with no atom moved and the spins started along c. All the others leave it out.", "The polarisation is averaged over about 0.1 eV.", "Without a U, r²SCAN can turn an insulating oxide or halide with moments into a metal.", "The magnetic orders were compared without spin–orbit coupling, which is strong on Os, and can change which is lowest.", "r²SCAN can give a metal moments that are too large, or that the real one lacks, and can choose the wrong order."], "caution": "Some of these results are doubtful; see the notes after them.", "values": {"magnetic_order": "ferromagnetic", "kind_of_order_is_decided_in_this_method": true, "net_moment_μB_per_formula_unit": 2.0, "magnetisation_T": 0.2, "site_moments_μB": {"Os": 0.9, "O1": 0.1, "O2": 0.06, "O3": 0.07}, "spin_polarisation_at_fermi_level_percent": 100, "whole_band_gap_of_the_insulating_spin_eV": 2.04, "with_spin_orbit": {"sizes_of_spin_moments_μB": {"Os": 0.85}, "net_spin_moment_μB_per_formula_unit": 1.91}, "without_it_on_the_same_k_points": {"sizes_of_spin_moments_μB": {"Os": 0.9}, "net_spin_moment_μB_per_formula_unit": 2.0}, "list_of_orders": [{"order": "parallel spins", "energy_meV_per_magnetic_atom": 0}, {"order": "spins opposed in half of the Os–Os pairs at 5.39 Å, half at 5.43 Å and none at 5.58 Å", "energy_meV_per_magnetic_atom": 11.0}, {"order": "spins opposed in all of the Os–Os pairs at 5.39 Å, all at 5.43 Å and none at 5.58 Å", "energy_meV_per_magnetic_atom": 16.4}, {"order": "spins opposed in none of the Os–Os pairs at 5.39 Å, half at 5.43 Å and none at 5.58 Å", "energy_meV_per_magnetic_atom": 20}]}, "structure": {"cell": {"a": 5.389, "b": 5.583, "c": 9.325, "beta": 124.73}, "sites": [["Ca", "4e", 0.2315, 0.059, 0.747], ["Zn", "2a", 0, 0, 0], ["Os", "2d", 0.5, 0, 0.5], ["O", "4e", 0.16, 0.1933, 0.4514], ["O", "4e", 0.2652, 0.7158, 0.449], ["O", "4e", 0.3545, 0.0293, 0.2595]], "relaxed_in": "r²SCAN", "starting_structure": "a calculated one from the Alexandria database"}, "ground_state": {"method": "r²SCAN", "program": "dft", "energy_above_hull_meV_per_atom": 0}, "notes_on_the_results": {"notes": ["By their coarse meshes of k-points, the list's energies can be several meV off.", "This is the lowest state found from ten collinear starts. The list's distances and energies, per Os, are from rougher runs with fewer k-points, on the structure relaxed from parallel spins. With the two compared states relaxed and with the full k-points, the best other state of short period (spins opposed in all of the pairs at 5.39 Å, all at 5.43 Å and none at 5.58 Å) lies 13.5 meV per Os higher. An order that turns over less often, as with two layers up and two down, or unevenly, as with one spin in four, lies closer to parallel spins, at +9.0 meV per Os with the full k-points, but isn't counted as the best other state. The list leaves out further states, from +22 up.", "It is a half-metal, with its gap in the minority spin.", "Spin–orbit coupling takes the ground state's density of states at the Fermi level from 0.30 to 0.17 per eV per atom."]}}